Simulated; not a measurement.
{"formula": "RbAg2As3Se6", "space_group": "P2_1/c", "property": "electric field gradients and quadrupole couplings", "method": {"name": "r²SCAN+rVV10", "program": "dft", "known_error": "In our tests on 74 crystals, 83 quadrupole couplings of various elements lay typically 10% from the measured ones, and within 25% four times in five, though small ones can be far off."}, "notes": ["The gradients are for atoms at rest. Vzz is the tensor's principal value of largest size. A coupling is the size of eQVzz/h, for the isotope's tabulated quadrupole moment Q (Stone, IAEA, INDC(NDS)-0833, 2021). A site's number counts its element's sites in the structure's order.", "The remaining notes are on the crystal's structure and ground state.", "r²SCAN+rVV10 puts Cu's and Ag's filled d levels too high, so such a compound's gap is typically 0.6 to 1.1 eV too narrow, and can close."], "structure": {"cell": {"a": 9.901, "b": 7.587, "c": 19.84, "beta": 119.74}, "sites": [["Rb", "4e", 0.1591, 0.1827, 0.1681], ["Ag", "4e", 0.3517, 0.0095, -0.0002], ["Ag", "4e", 0.4525, 0.0327, 0.4197], ["As", "4e", 0.048, 0.1528, 0.3531], ["As", "4e", 0.2082, 0.6168, 0.0795], ["As", "4e", 0.3453, 0.6284, 0.2752], ["Se", "4e", 0.0176, 0.1969, 0.953], ["Se", "4e", 0.1349, 0.6924, 0.7662], ["Se", "4e", 0.2582, 0.6881, 0.9779], ["Se", "4e", 0.2715, 0.1985, 0.8699], ["Se", "4e", 0.4098, 0.718, 0.687], ["Se", "4e", 0.4481, 0.2439, 0.1086]], "relaxed_in": "r²SCAN+rVV10", "starting_structure": "a measured one from the Crystallography Open Database"}, "values": {"sites": {"Rb": {"Vzz_1e21_V_per_m2": -0.83, "asymmetry": 0.72, "isotope": "87Rb", "quadrupole_coupling_size_MHz": 2.68, "highest_NQR_line_MHz": 1.45}, "Ag1": {"Vzz_1e21_V_per_m2": 14.8, "asymmetry": 0.49}, "Ag2": {"Vzz_1e21_V_per_m2": -12.6, "asymmetry": 0.65}, "As1": {"Vzz_1e21_V_per_m2": -16.1, "asymmetry": 0.21, "Vzz_axis": "at 41° to its shortest bond (to Se)", "isotope": "75As", "quadrupole_coupling_size_MHz": 121, "highest_NQR_line_MHz": 61.0}, "As2": {"Vzz_1e21_V_per_m2": -18.0, "asymmetry": 0.23, "Vzz_axis": "at 46° to its shortest bond (to Se)", "isotope": "75As", "quadrupole_coupling_size_MHz": 136, "highest_NQR_line_MHz": 68.4}, "As3": {"Vzz_1e21_V_per_m2": -16.7, "asymmetry": 0.22, "Vzz_axis": "at 44° to its shortest bond (to Se)", "isotope": "75As", "quadrupole_coupling_size_MHz": 125, "highest_NQR_line_MHz": 63.2}, "Se1": {"Vzz_1e21_V_per_m2": -38.8, "asymmetry": 0.19}, "Se2": {"Vzz_1e21_V_per_m2": -39.9, "asymmetry": 0.18}, "Se3": {"Vzz_1e21_V_per_m2": 38.7, "asymmetry": 0.19}, "Se4": {"Vzz_1e21_V_per_m2": 39.0, "asymmetry": 0.21}, "Se5": {"Vzz_1e21_V_per_m2": -39.9, "asymmetry": 0.21}, "Se6": {"Vzz_1e21_V_per_m2": 38.9, "asymmetry": 0.4}}}, "ground_state": {"method": "r²SCAN+rVV10", "program": "dft", "energy_above_hull_meV_per_atom": 0, "magnetic_order": "none"}, "notes_on_the_results": {"notes": ["By Löwdin's projections, As1's p orbital along the axis of Vzz holds 1.14 electrons, and the two across it 0.88 each on average; As2's p orbital along the axis of Vzz holds 1.18 electrons, and the two across it 0.88 each on average; As3's p orbital along the axis of Vzz holds 1.16 electrons, and the two across it 0.88 each on average. These counts move charge from anions to cations, so they compare only between sites with like neighbours, and to about 0.03 electron. In our tests such counts followed large changes of a gradient, but not always those of about 10%."]}, "run_times": {"this_property": ["r²SCAN+rVV10 single point with electric field gradients (48 atoms, 36 k-points): 37 s on 16 vCPUs (AMD EPYC).", "r²SCAN+rVV10 single point (48 atoms, 36 k-points): 1.8 min on 16 vCPUs (Intel Xeon).", "Together these used 39 vCPU-minutes."]}}